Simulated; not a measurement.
{"formula": "CsLuS2", "space_group": "P6_3/mmc", "property": "lattice thermal conductivity", "of": {"temperature_K": 600}, "method": {"name": "the phonons' Boltzmann equation with three-phonon, four-phonon and isotope scattering, and wave-like tunnelling between branches, on forces from r²SCAN+rVV10", "program": "The DFT code, phono3py 4.13 and FourPhonon 1.3, with our own scripts for the force constants", "known_error": "In our test of r²SCAN near 300 K on 44 crystals that are bonded in three dimensions, it lay typically 13% above single crystals' measured values and 50% above polycrystals', and one in ten was off by a factor of 2."}, "notes": ["The crystal is taken as perfectly ordered, and any mixing of its elements on one kind of site, as in a solid solution, would usually lower the conductivity, and greatly if their masses differ widely.", "The conductivity is a mean over directions, for the perfect lattice as it is at 0 K, whether or not that survives to this temperature.", "The force constants were fitted to the forces in 78 randomly displaced supercells, with Born charges found by perturbation theory with r²SCAN.", "The strongest bonds set the cubic forces' share, which says little of a loosely held atom.", "The carriers' medians are weighted by the heat that each mode carries, and that of the free path needn't be the product of the other two. These medians follow whichever modes still carry the heat, so more scattering can raise them.", "Branches are counted from the lowest at each wavevector.", "The phonons' mesh has 1,445 wavevectors, and a listed mode's share of the heat is that of all its equivalent wavevectors together. The modes nearest Γ also stand for the longer waves that the mesh misses, so their shares, and those of the lowest frequencies, depend on the mesh. The four-phonon rates are sampled at random, so the lifetime and share of a mode that is scattered mostly that way can be far off.", "Tunnelling between branches is in the conductivity, and is left out of the shares of the heat and of the medians.", "Wavevectors q are in the reciprocal axes of the conventional cell.", "The remaining notes are on the crystal's structure and ground state.", "The gap in r²SCAN+rVV10 is typically 20 to 30% too narrow, by our tests."], "caution": "Some of these results are doubtful; see the notes after them.", "values": {"conductivity_W_per_m_K": 2.0, "conductivity_by_axis_W_per_m_K": {"a": 2.3, "b": 2.3, "c": 1.4}, "isotopically_pure_conductivity_W_per_m_K": 2.0, "conductivity_in_100_nm_grains_W_per_m_K": 1.6, "conductivity_by_axis_within_one_100_nm_grain_W_per_m_K": {"a": 1.9, "b": 1.9, "c": 1.0}, "frequency_below_which_heat_is_carried_in_100_nm_grains_cm-1": {"50%": 59, "90%": 112}, "percent_of_heat_by_the_lowest_three_branches_in_100_nm_grains": 41, "lattice_thermal_diffusivity_mm2_per_s": 1.3, "isochoric_heat_capacity_MJ_per_m3_K": 1.5, "heat_carriers": {"median_free_path_nm": 13, "median_speed_km_per_s": 2.0, "median_lifetime_ps": 6.7, "percent_of_heat_capacity_that_carries_half_the_heat": 2.4}, "frequency_below_which_heat_is_carried_cm-1": {"50%": 51, "90%": 108}, "percent_of_heat_by_frequency_cm-1": {"0 to 20": 12, "20 to 40": 25, "40 to 60": 23, "60 to 80": 16, "80 to 100": 10, "100 to 120": 8, "120 to 140": 1, "over 140": 5}, "percent_of_heat_by_branch": {"1": 13, "2": 18, "3": 18, "4": 6, "5": 8, "6": 4, "7 to 24": 34}, "modes_that_carry_the_most_heat": [{"branch": 3, "at": "q = (1/17, 0, 0)", "equivalent_wavevectors": 6, "frequency_cm-1": 22, "speed_km_per_s": 3.9, "lifetime_ps": 48, "percent_of_heat": 5.9}, {"branch": 2, "at": "q = (1/17, 0, 1/5)", "equivalent_wavevectors": 12, "frequency_cm-1": 17, "speed_km_per_s": 2.3, "lifetime_ps": 52, "percent_of_heat": 3.6}, {"branch": 2, "at": "q = (1/17, 0, 0)", "equivalent_wavevectors": 6, "frequency_cm-1": 13, "speed_km_per_s": 2.2, "lifetime_ps": 72, "percent_of_heat": 2.9}, {"branch": 3, "at": "q = (1/17, 0, 1/5)", "equivalent_wavevectors": 12, "frequency_cm-1": 28, "speed_km_per_s": 3.9, "lifetime_ps": 15, "percent_of_heat": 2.9}, {"branch": 3, "at": "q = (0, 0, 1/5)", "equivalent_wavevectors": 2, "frequency_cm-1": 18, "speed_km_per_s": 4.2, "lifetime_ps": 62, "percent_of_heat": 2.2}, {"branch": 1, "at": "q = (1/17, 0, 1/5)", "equivalent_wavevectors": 12, "frequency_cm-1": 16, "speed_km_per_s": 2.2, "lifetime_ps": 27, "percent_of_heat": 1.7}, {"branch": 3, "at": "q = (1/17, 1/17, 0)", "equivalent_wavevectors": 6, "frequency_cm-1": 38, "speed_km_per_s": 3.4, "lifetime_ps": 20, "percent_of_heat": 1.3}, {"branch": 5, "at": "q = (1/17, 0, 2/5)", "equivalent_wavevectors": 12, "frequency_cm-1": 40, "speed_km_per_s": 3.7, "lifetime_ps": 8.9, "percent_of_heat": 1.3}], "heat_capacity_weighted_anharmonic_linewidth_percent_of_frequency": 3.6, "cubic_forces_at_classical_thermal_displacements_percent_of_harmonic": 26, "four_phonon_percent_of_heat_carrying_phonons_scattering": 17, "tunnelling_percent_of_conductivity": 5}, "structure": {"cell": {"a": 3.97, "c": 15.961}, "sites": [["Cs", "2c", "1/3", "2/3", 0.25], ["Lu", "2a", 0, 0, 0], ["S", "4f", "1/3", "2/3", 0.5902]], "relaxed_in": "r²SCAN+rVV10", "starting_structure": "a calculated one from the Materials Project"}, "ground_state": {"method": "r²SCAN+rVV10", "program": "dft", "energy_above_hull_meV_per_atom": 0, "magnetic_order": "none"}, "notes_on_the_results": {"notes": ["The conductivity would be 28% higher without four-phonon scattering, and 5% lower in the relaxation-time approximation.", "Our own correction for the longest sound waves, which phono3py's mesh samples poorly, gives 8% of the conductivity.", "The grains' walls are taken to scatter every phonon. The conductivity in grains includes 0.11 W/(m K) of tunnelling, which was calculated again with the walls' scattering added to the modes' widths. The values by axis within one grain include tunnelling.", "Tunnelling isn't calculated again for the mean values without four-phonon scattering and with one isotope of each element, but is held at 0.11 W/(m K).", "By the fitted force constants, the lowest optical mode at Γ is 37 cm⁻¹, moving the atoms mostly perpendicular to c, with 80% of its kinetic energy on Lu and 20% on S; and the lowest mode of the waves that double the cell, at A, is 23 cm⁻¹, moving the atoms mostly perpendicular to c, with 53% of its kinetic energy on Lu, 30% on Cs and 17% on S. Under 40 cm⁻¹ the fit can be off by tens of cm⁻¹, and can hide a weak instability. A mode can be low because its atoms are heavy, so these shares needn't show which atom is held most loosely.", "A separate calculation of its harmonic spectrum, by frozen waves, found no imaginary mode at its own wavevectors."]}, "run_times": {"this_property": ["Drawing of randomly displaced supercells: 2 s on 4 vCPUs (AMD EPYC).", "r²SCAN+rVV10 single point, 60 runs: from 7 s (40 atoms, 5 k-points) to 26 s (40 atoms, 24 k-points) on 16 vCPUs (AMD EPYC), summing to 12 min.", "r²SCAN+rVV10 single point, 22 runs: from 15 s (24 atoms, 9 k-points) to 36 s (32 atoms, 6 k-points) on 4 vCPUs (AMD EPYC), summing to 8.6 min.", "r²SCAN DFPT permittivity and Born charges with their ground state (8 atoms, 72 k-points, further k-points of its own for the field's response): 32 s on 4 vCPUs (AMD EPYC).", "phono3py and FourPhonon, phonon Boltzmann transport with three-phonon scattering and randomly sampled four-phonon processes, after a fit of force constants to given forces (8 atoms, 1,445 three-phonon q-points): 3.6 min on 16 vCPUs (Intel Xeon).", "Together these used 4.7 vCPU-hours."]}}